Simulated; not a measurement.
{"formula": "La3In2", "space_group": "Immm", "property": "relaxed structure and formation energy", "method": {"name": "r²SCAN", "program": "dft", "known_error": "On alloys and other crystals with few anions or none in our tests, it missed measured formation enthalpies by 0.05 eV per atom and volumes by 1.5% on average. Its competing phases and elements may have used any of our builds. Put on one zero, their energies agreed within 0.13 meV per atom in nine of ten, but about one magnetic run in fifty ended in another state."}, "notes": ["A learned potential took the relaxation's first steps, and DFT finished it. No distortion of lower symmetry was looked for, except any that an order of spins or orbitals brings, so the crystal may be unstable against one.", "The hull is built from a list of measured and predicted phases of these elements, in the same method. Most of those were relaxed by a learned potential and then loosely by DFT, which in a few left the potential's cell as it was.", "The states at the Fermi level are averaged over about 0.1 eV.", "A label such as La1 counts that element's sites, in the structure's order.", "The formation energy is relative to double hcp La and tetragonal In.", "Our list of phases has no other structure of this formula, so none was compared."], "values": {"formation_energy_eV_per_atom": -0.552, "energy_above_hull_meV_per_atom": 17, "cohesive_energy_eV_per_atom": 3.87, "band_gap_eV": 0.0, "states_at_fermi_level_per_eV_per_atom": 0.74, "unenhanced_sommerfeld_coefficient_mJ_per_K2_per_mol_of_atoms": 1.73, "density_g_per_cm3": 6.67, "volume_Å3_per_atom": 32.18, "magnetic_order": "none", "dimensions_of_bonding": 3, "is_polar": false, "nearest_neighbours_Å": {"In–In": 2.96, "La–La": 3.13, "La–In": 3.35}, "neighbours": {"La1": "8 In (4 at 3.49 and 4 at 4.31 Å) and 8 La (4 at 3.65 and 4 at 4.04 Å)", "La2": "5 La (1 at 3.13, 2 at 3.65 and 2 at 4.04 Å) and 6 In (2 at 3.35 and 4 at 3.43 Å)", "In": "1 In at 2.96 Å and 10 La (8 at 3.35 to 3.49 and 2 at 4.31 Å)"}, "lowest_mixture_of_other_formulas": [{"formula": "La5In3", "space_group": "I4/mcm", "share_of_atoms": 0.8, "formation_energy_eV_per_atom": -0.547, "structure_is_by_analogy": true}, {"formula": "LaIn", "space_group": "I4/mmm", "share_of_atoms": 0.2, "formation_energy_eV_per_atom": -0.66, "structure_is_from": "our own calculations"}], "energy_above_that_mixture_meV_per_atom": 17}, "structure": {"cell": {"a": 5.336, "b": 7.444, "c": 8.101}, "sites": [["La", "2a", 0, 0, 0], ["La", "4j", 0.5, 0, 0.3069], ["In", "4h", 0, 0.1986, 0.5]], "relaxed_in": "r²SCAN", "before_relaxation": {"source": "a calculated one from the Alexandria database", "space_group": "Immm", "cell": {"a": 5.307, "b": 7.435, "c": 8.18}, "sites": [["La", "2a", 0, 0, 0], ["La", "4j", 0.5, 0, 0.3083], ["In", "4h", 0, 0.2016, 0.5]]}}, "notes_on_the_results": {"notes": ["The relaxed crystal is itself among the listed phases, one from Alexandria.", "No lower state came from starting with parallel or opposed spins."]}, "run_times": {"relaxation_and_ground_state": ["The learned potential PET-MAD, first guess at the structure, which DFT may not use (5 atoms): 10 s on 4 vCPUs (Intel Xeon).", "r²SCAN single point, 12 runs: from 5 s (5 atoms, 256 k-points, light settings) to 20 s (10 atoms, 128 k-points, spin-polarised, light settings) on 4 vCPUs (AMD EPYC), summing to 2.3 min.", "r²SCAN single point, 3 runs (10 atoms, 128 k-points, spin-polarised, light settings): 8 to 13 s each on 16 vCPUs (AMD EPYC), summing to 33 s.", "r²SCAN relaxation (5 atoms, 256 k-points, 6 steps): 12 s on 4 vCPUs (AMD EPYC).", "r²SCAN single point with band energies (5 atoms, 288 k-points, bands at 224 k-points): 14 s on 4 vCPUs (AMD EPYC).", "Together these used 21 vCPU-minutes."]}}